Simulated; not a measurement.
{"formula": "La2ScCo9", "space_group": "R-3m", "property": "plasma frequency and Fermi velocity", "method": {"name": "r²SCAN", "program": "The DFT code and BoltzTraP2 26.3.1", "known_error": "In our tests on 28 metals, its plasma frequencies missed the measured ones by 13% in the median and were mostly too high, most of all in the magnets Fe and FeSn, at 1.7 and 2.6 times the measured."}, "notes": ["BoltzTraP2 interpolated the bands from 826 irreducible k-points. The sums over the Fermi surface are at 300 K, without spin–orbit coupling. The plasma frequency is Drude's, unscreened. All electrons are taken to have one mean free path λ, which isn't calculated. Correlations that make electrons heavier are left out.", "These are the figures of the magnetic order that is given, and can change much with that order.", "The remaining notes are on the crystal's structure and ground state.", "r²SCAN puts the magnetic metals Cr, Fe and Co too low in energy beside many of their compounds, so one that has been made can seem unstable, most of all where that element is among its competing phases.", "r²SCAN can give a metal moments that are too large, or that the real one lacks, and can choose the wrong order."], "values": {"plasma_frequency_eV": 2.99, "rms_fermi_velocity_1e5_m_per_s": 2.5, "resistivity_times_mean_free_path_1e-16_ohm_m2": 17.4, "lowest_plasma_frequency_eV": 2.95, "highest_plasma_frequency_eV": 3.01, "resistivity_times_mean_free_path_along_best_axis_1e-16_ohm_m2": 16.0, "resistivity_times_mean_free_path_along_worst_axis_1e-16_ohm_m2": 20.8, "spin_polarisation_of_current_percent": 51}, "structure": {"cell": {"a": 5.016, "c": 24.782}, "sites": [["La", "6c", 0, 0, 0.1419], ["Sc", "3a", 0, 0, 0], ["Co", "3b", 0, 0, 0.5], ["Co", "6c", 0, 0, 0.3272], ["Co", "18h", 0.1574, 0.8426, 0.4093]], "relaxed_in": "r²SCAN", "starting_structure": "a calculated one from the Alexandria database"}, "ground_state": {"method": "r²SCAN", "program": "dft", "energy_above_hull_meV_per_atom": 115, "magnetic_order": "ferromagnetic"}, "notes_on_the_results": {"notes": ["The plasma frequency is 3.01 eV in the ab plane and 2.95 along c, with a root mean square of 2.99.", "The resistivity times λ is 16.0 × 10⁻¹⁶ Ω m² in the ab plane and 20.8 along c, with a harmonic mean of 17.4.", "The mean plasma frequency is 2.60 eV for the majority spin and 1.48 eV for the minority spin, which add in squares. In these sums the two spins have 0.21 and 0.61 states per eV and atom, with root-mean-square velocities of 4.30 and 1.44 × 10⁵ m/s. With one relaxation time, the current's spin polarisation is 51%, in favour of the majority spin."]}, "run_times": {"this_property": ["r²SCAN single point with band energies, 9 runs (12 atoms, 512 k-points, spin-polarised): from 27 s (bands at 58 k-points) to 84 s (bands at 290 k-points) on 16 vCPUs, summing to 9.3 min.", "BoltzTraP2, band interpolation and Boltzmann transport, 4 runs (12 atoms, 24 bands): from 8 s (58 irreducible k-points) to 14 s (826 irreducible k-points) on 4 vCPUs (AMD EPYC), summing to 38 s.", "Together these used 2.5 vCPU-hours."]}}